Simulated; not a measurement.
{"formula": "C10H11F4N3O6", "space_group": "C2", "property": "band gap", "method": {"name": "HSE06, without phonons or spin–orbit coupling, but for the values that name the coupling", "program": "dft", "known_error": "In our tests on crystals of molecules or rare-gas atoms, HSE06's gap was 2 to 4.6 eV narrower than our G₀W₀'s and 3.8 narrower than one measured band gap, though 0.3 above one edge of absorption."}, "notes": ["HSE06's band edges were sought on its k-mesh, at points where the ground state's bands lie at or near their edges, and where its own levels pointed to a narrower gap. So a place that symmetry doesn't fix is usually taken from those bands, and is only rough.", "Coordinates of k are in the reciprocal axes of the conventional cell."], "values": {"band_gap_eV": 5.72, "gap_type": "indirect", "valence_top_at": "zone-boundary point k = (0.5, 0.5, −0.5)", "conduction_bottom_at": "zone-boundary point k = (1, 0, −0.5)", "least_direct_gap_eV": 5.85, "least_direct_gap_at": "near k = (0.09, 0.47, 0)", "band_gap_with_spin_orbit_eV": 5.72}, "structure": {"cell": {"a": 21.713, "b": 5.029, "c": 15.419, "beta": 132.78}, "sites": [["C", "4c", 0.0163, 0, 0.2142], ["C", "4c", 0.0287, 0.2034, 0.7691], ["C", "4c", 0.0994, 0.1122, 0.2567], ["C", "4c", 0.1084, 0.6606, 0.5934], ["C", "4c", 0.1536, 0.9025, 0.2599], ["C", "4c", 0.164, 0.8671, 0.6477], ["C", "4c", 0.1659, 0.6879, 0.5184], ["C", "4c", 0.1887, 0.0592, 0.74], ["C", "4c", 0.2181, 0.7039, 0.8799], ["C", "4c", 0.2508, 0.9485, 0.8656], ["H", "4c", 0.0691, 0.5827, 0.6066], ["H", "4c", 0.0719, 0.408, 0.4516], ["H", "4c", 0.1178, 0.5647, 0.8383], ["H", "4c", 0.1236, 0.3554, 0.0013], ["H", "4c", 0.1331, 0.1215, 0.723], ["H", "4c", 0.146, 0.5545, 0.109], ["H", "4c", 0.1639, 0.2221, 0.1295], ["H", "4c", 0.1793, 0.6576, 0.4634], ["H", "4c", 0.2165, 0.2352, 0.737], ["H", "4c", 0.2425, 0.0229, 0.6212], ["H", "4c", 0.2399, 0.602, 0.0765], ["O", "4c", 0.0054, 0.2145, 0.6702], ["O", "4c", 0.0834, 0.3431, 0.8585], ["O", "4c", 0.1392, 0.7304, 0.8261], ["O", "4c", 0.149, 0.9007, 0.1747], ["O", "4c", 0.196, 0.7573, 0.3493], ["O", "4c", 0.2379, 1.0106, 0.0643], ["N", "4c", 0.1111, 0.5528, 0.5138], ["N", "4c", 0.1651, 0.3909, 0.0921], ["N", "4c", 0.1991, 0.8769, 0.5995], ["F", "4c", 0.0326, 0.9304, 0.9009], ["F", "4c", 0.034, 0.7756, 0.2762], ["F", "4c", 0.0794, 0.3187, 0.1846], ["F", "4c", 0.1446, 0.2138, 0.3676]], "relaxed_in": "r²SCAN+rVV10", "starting_structure": "a measured one from the Crystallography Open Database"}, "ground_state": {"method": "r²SCAN+rVV10", "program": "dft", "energy_above_hull_meV_per_atom": 208, "band_gap_eV": 4.73, "magnetic_order": "none"}, "notes_on_the_results": {"notes": ["Spin–orbit coupling doesn't change the gap in r²SCAN on this structure, and so is taken not to change HSE06's."]}, "run_times": {"this_property": ["HSE06 single point with band energies (68 atoms, 16 k-points, bands at 4 k-points): 63 s on 32 vCPUs (Intel Xeon).", "r²SCAN single point, 2 runs (68 atoms): 9 s (20 k-points) and 47 s (81 k-points) on 16 vCPUs.", "r²SCAN single point with band energies, 2 runs (68 atoms, 20 k-points): 21 s (bands at 36 k-points) and 54 s (bands at 26 k-points) on 16 vCPUs.", "r²SCAN+SOC single point with band energies (68 atoms, 20 k-points, with a search for the band edges over many further k-points): 7.8 min on 16 vCPUs (Intel Xeon).", "Together these used 3.2 vCPU-hours.", "Of these, the runs added for a study of the band edges with spin–orbit coupling (methods run: r²SCAN, r²SCAN+SOC) used 2.7 vCPU-hours.", "A calculation may also rest on runs that weren't added for it."]}}